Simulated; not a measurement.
{"formula": "YTeO4F", "space_group": "C2/m", "property": "orbital make-up of the electronic states", "method": {"name": "r²SCAN, with Löwdin's projections of the states", "program": "our DFT code", "known_error": "In our tests on 61 crystals, our DFT code and VASP agreed within 0.05 eV on a centre and 1 point on a share nine times in ten, but another choice of orbitals often changes a share by 10 to 60% of itself, and typically moves a centre by 0.1 eV, or by 0.3 for an early metal's d and 0.7 for a metal's p."}, "notes": ["Our DFT code projects the states on free atoms' orbitals, made orthogonal by Löwdin's method, and our own script averages over energy, so counts and shares are approximate.", "A shell's centre is the mean energy of the middle 80% of its filled states, over all its element's atoms, and its marks are the means around their 10% and 90% points. Its count includes its share of the bonds, so a formally empty shell has one too.", "What a shell has below the lowest energy that is counted, as in the 2s bands of N, O and F, is left out, so its count can be short.", "Energies are from the valence-band top, and states are counted down to −12 eV, or −17 for Te 5s. A shell may have gaps between its marks, so its centre is a mean and needn't be a level. Weight in a distant band can pull a mark far out, and the centre too.", "The shares of the highest filled and the lowest empty state are means over any states that are degenerate with them. Those within 0.3 eV can differ, since a flatter band nearby can outweigh that state.", "The rest of the states lies in shells that aren't named, such as most elements' outer s, or in no orbital, as between the atoms. Most metals' empty p shells aren't projected on, so their neighbours' counts and shares take in part of that weight.", "The d shell of Y is wide enough to take in part of the neighbours' states, so its weight in the filled states can be too high.", "These states are calculated without spin–orbit coupling, which would split Te 5p.", "The remaining notes are on the crystal's structure and ground state.", "The gap in r²SCAN is typically 20 to 30% too narrow, by our tests."], "structure": {"cell": {"a": 9.302, "b": 7.248, "c": 6.958, "beta": 106.18}, "sites": [["Y", "4i", 0.202, 0, 0.1125], ["Te", "4i", 0.3494, 0, 0.7083], ["O", "4i", 0.2244, 0, 0.4593], ["O", "4i", 0.4538, 0, 0.2736], ["O", "8j", 0.1942, 0.3149, 0.1386], ["F", "4i", 0.0229, 0, 0.8327]], "relaxed_in": "r²SCAN", "starting_structure": "a calculated one from the Alexandria database"}, "values": {"filled_shells": {"Y 4d": {"electrons_per_atom": 1.0, "centre_eV": -2.44, "lower_mark_eV": -4.8, "upper_mark_eV": -0.9}, "Te 5s": {"electrons_per_atom": 0.6, "centre_eV": -7.92, "lower_mark_eV": -8.2, "upper_mark_eV": -7.6}, "Te 5p": {"electrons_per_atom": 1.3, "centre_eV": -3.93, "lower_mark_eV": -4.4, "upper_mark_eV": -2.1}, "O 2p": {"electrons_per_atom": 4.9, "centre_eV": -1.54, "lower_mark_eV": -4.6, "upper_mark_eV": -0.2}, "F 2p": {"electrons_per_atom": 5.6, "centre_eV": -1.71, "lower_mark_eV": -2.5, "upper_mark_eV": -0.7}}, "shares_within_0.3_eV_of_the_valence_band_top_percent": {"O 2p": 95, "F 2p": 2, "the rest": 2}, "shares_within_0.3_eV_of_the_conduction_band_bottom_percent": {"O 2p": 37, "Te 5s": 29, "Y 4d": 1, "Te 5p": 1, "F 2p": 1, "the rest": 31}, "shares_of_the_highest_filled_state_percent": {"O 2p": 94, "F 2p": 3, "the rest": 2}, "shares_of_the_lowest_empty_state_percent": {"O 2p": 35, "Te 5s": 27, "Te 5p": 1, "the rest": 37}}, "ground_state": {"method": "r²SCAN", "program": "our DFT code", "energy_above_hull_meV_per_atom": 126, "magnetic_order": "none"}, "run_times": {"this_property": ["Our DFT code, r²SCAN single point with density of states (14 atoms, 100 k-points, 900-point k-mesh for the density of states): 32 s on 16 vCPUs (AMD EPYC)."]}}